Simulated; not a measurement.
{"formula": "Ba2Cu3VS6", "space_group": "C2/c", "property": "elastic stiffness", "method": {"name": "r²SCAN, from the stresses under strains of about 1% with the atoms relaxed, at 0 K", "program": "dft", "known_error": "In our tests of r²SCAN on semiconductors and insulators without moments, the bulk modulus was typically 6% from the measured one (167 crystals), and the shear modulus 4%, mostly too high (57)."}, "notes": ["The constants are the independent ones, in Voigt's notation, with x along a and y in the plane of a and b.", "The first three moduli are a polycrystal's, as Hill's means of Reuss's and Voigt's bounds, and they give the sound speeds and the Debye temperature. The hydrostatic bulk modulus is a single crystal's, in the limit of zero pressure. The minimum conductivity is Cahill's estimate of what vibrations alone would carry in the same solid fully disordered, at high temperature, and isn't the crystal's.", "An elastically stable crystal can still have unstable vibrations.", "The remaining notes are on the crystal's structure and ground state.", "r²SCAN puts Cu's and Ag's filled d levels too high, so such a compound's gap is typically 0.6 to 1.1 eV too narrow, and can close."], "structure": {"cell": {"a": 15.148, "b": 8.961, "c": 10.634, "beta": 133.05}, "sites": [["Ba", "8f", 0.1819, 0.0334, 0.0571], ["Cu", "4e", 0, 0.6651, 0.25], ["Cu", "8f", 0.0103, 0.3348, 0.508], ["V", "4e", 0, 0.3609, 0.25], ["S", "8f", 0.1139, 0.5005, 0.9812], ["S", "8f", 0.1214, 0.1871, 0.7399], ["S", "8f", 0.1209, 0.2268, 0.2554]], "relaxed_in": "r²SCAN", "starting_structure": "a calculated one from the Materials Project"}, "values": {"bulk_modulus_GPa": 41.8, "shear_modulus_GPa": 17.5, "young_modulus_GPa": 46.1, "poisson_ratio": 0.32, "elastically_stable": true, "elastic_constants_GPa": {"C11": 70.1, "C12": 33.1, "C13": 33.2, "C22": 66.6, "C23": 31.4, "C33": 65.4, "C44": 18.8, "C55": 16.6, "C66": 19.5, "C15": -10.3, "C25": -5.1, "C35": -10.7, "C46": -2.7}, "density_g_per_cm3": 4.46, "hydrostatic_bulk_modulus_GPa": 39.4, "bulk_modulus_bounds_GPa": [39.4, 44.2], "shear_modulus_bounds_GPa": [17.0, 17.9], "universal_anisotropy_index": 0.38, "bulk_over_shear_modulus": 2.39, "young_moduli_along_x_y_z_GPa": [45.9, 45.8, 42.6], "linear_compressibilities_along_x_y_z_per_TPa": [8.12, 7.38, 9.86], "longitudinal_sound_speed_km_per_s": 3.82, "transverse_sound_speed_km_per_s": 1.98, "mean_sound_speed_km_per_s": 2.22, "debye_temperature_K": 236, "minimum_lattice_thermal_conductivity_W_per_m_K": 0.55}, "ground_state": {"method": "r²SCAN", "program": "dft", "energy_above_hull_meV_per_atom": 23, "magnetic_order": "none"}, "run_times": {"this_property": ["r²SCAN relaxation in a fixed cell for the elastic constants, 9 runs (24 atoms, 96 k-points): from 34 s (2 steps) to 1.8 min (6 steps) on 16 vCPUs (AMD EPYC), summing to 11 min.", "r²SCAN single point for the elastic constants (24 atoms, 96 k-points): 19 s on 16 vCPUs (AMD EPYC).", "Together these used 3.1 vCPU-hours."]}}